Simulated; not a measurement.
{"formula": "ZrBeGe", "space_group": "P6_3/mmc", "property": "plasma frequency and Fermi velocity", "method": {"name": "r²SCAN", "program": "The DFT code and BoltzTraP2 26.3.1", "known_error": "In our tests on 28 metals, its plasma frequencies missed the measured ones by 13% in the median and were mostly too high, most of all in the magnets Fe and FeSn, at 1.7 and 2.6 times the measured."}, "notes": ["BoltzTraP2 interpolated the bands from 2821 irreducible k-points. The sums over the Fermi surface are at 300 K, without spin–orbit coupling. The plasma frequency is Drude's, unscreened. All electrons are taken to have one mean free path λ, which isn't calculated. Correlations that make electrons heavier are left out."], "values": {"plasma_frequency_eV": 2.42, "rms_fermi_velocity_1e5_m_per_s": 5.33, "resistivity_times_mean_free_path_1e-16_ohm_m2": 48.4, "lowest_plasma_frequency_eV": 2.41, "highest_plasma_frequency_eV": 2.42, "resistivity_times_mean_free_path_along_best_axis_1e-16_ohm_m2": 47.0, "resistivity_times_mean_free_path_along_worst_axis_1e-16_ohm_m2": 49.1}, "structure": {"cell": {"a": 3.774, "c": 7.35}, "sites": [["Zr", "2a", 0, 0, 0], ["Be", "2c", "1/3", "2/3", 0.25], ["Ge", "2d", "1/3", "2/3", 0.75]], "relaxed_in": "r²SCAN", "starting_structure": "a calculated one, made by putting other elements into a structure from the Materials Project or the Crystallography Open Database and relaxing it with the learned potential PET-OMat"}, "ground_state": {"method": "r²SCAN", "program": "dft", "energy_above_hull_meV_per_atom": 0, "magnetic_order": "none"}, "notes_on_the_results": {"notes": ["The plasma frequency is 2.42 eV in the ab plane and 2.41 along c, with a root mean square of 2.42. On their own k-mesh, these sums have 0.12 states per eV and atom at the Fermi level.", "The resistivity times λ is 49.1 × 10⁻¹⁶ Ω m² in the ab plane and 47.0 along c, with a harmonic mean of 48.4."]}, "run_times": {"this_property": ["r²SCAN single point with band energies, 6 runs (6 atoms, 726 k-points): from 4 s (bands at 76 k-points) to 9 s (bands at 320 k-points) on 4 vCPUs (AMD EPYC), summing to 38 s.", "r²SCAN single point with band energies, 3 runs (6 atoms, 726 k-points): from 6 s (bands at 427 k-points) to 20 s (bands at 2,821 k-points) on 16 vCPUs (Intel Xeon), summing to 38 s.", "BoltzTraP2, band interpolation and Boltzmann transport, 5 runs (6 atoms, 5 bands): from 8 s (165 irreducible k-points) to 80 s (2,821 irreducible k-points) on 4 vCPUs (AMD EPYC), summing to 2.1 min.", "Together these used 21 vCPU-minutes."]}}